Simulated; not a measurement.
{"material": "amorphous As₂₃Te₄₁Se₃₆", "nominal_atomic_percent": {"As": 23.0, "Se": 36.0, "Te": 41.0}, "how_its_cells_were_made": "A learned potential (a NEP) cooled 6 melts of about 100 atoms (starting temperature 1200 K) at 0.7 K/ps, under 0.3 GPa, and another, PET-MAD, annealed them. VASP, in r²SCAN+rVV10 without spin, then relaxed each glass's atoms and volume at 0 K. The melts were cooled under a load, which was chosen to bring six trial glasses near their measured densities. So fast a quench leaves more disorder than a real glass has, and the composition may really crystallise or unmix.", "cell": "Number 3 of 6. One cell's values scatter about the glass's.", "atoms_in_the_cell": {"As": 22, "Se": 35, "Te": 40}, "structure": {"method": "A learned potential's quench, last relaxed in r²SCAN+rVV10 by our DFT code.", "cubic_cell_side_angstrom": 14.601, "positions_angstrom": {"As": [[6.2, 0.38, 7.04], [0.95, 11.04, 7.17], [11.31, 10.04, 4.94], [6.28, 6.09, 1.4], [6.46, 7.84, 12.35], [10.92, 7.35, 6.65], [7.39, 12.23, 12.0], [11.13, 12.67, 11.78], [12.85, 3.18, 2.81], [2.27, 4.32, 14.07], [0.94, 2.84, 12.51], [4.48, 11.81, 6.59], [4.42, 11.11, 10.29], [14.53, 13.2, 13.25], [9.69, 4.48, 1.33], [1.19, 13.63, 9.68], [13.77, 14.43, 2.84], [10.01, 0.78, 14.18], [13.04, 5.2, 14.53], [6.83, 9.81, 2.42], [3.34, 10.76, 3.19], [10.69, 7.99, 9.92]], "Se": [[4.08, 14.54, 3.7], [0.15, 14.36, 7.67], [1.79, 8.08, 9.85], [3.05, 9.88, 6.83], [10.02, 0.29, 11.82], [2.95, 6.2, 12.72], [10.6, 9.45, 2.74], [6.33, 10.28, 6.78], [0.65, 5.17, 0.99], [14.31, 8.97, 6.99], [10.46, 2.62, 2.65], [2.76, 11.88, 1.16], [0.98, 7.38, 11.99], [12.02, 6.41, 8.66], [6.85, 10.67, 10.3], [4.43, 9.13, 12.88], [4.64, 8.8, 2.49], [0.84, 11.21, 9.57], [13.25, 1.51, 4.52], [2.59, 1.14, 12.63], [4.14, 5.18, 2.08], [7.6, 9.28, 0.23], [13.36, 5.22, 12.13], [4.16, 1.55, 7.72], [4.16, 12.65, 12.11], [6.18, 1.43, 10.96], [4.3, 12.97, 8.72], [9.41, 11.22, 12.78], [0.48, 12.97, 4.21], [13.36, 7.59, 0.28], [0.63, 10.86, 12.84], [8.75, 7.82, 7.6], [13.84, 14.08, 11.09], [12.23, 12.71, 13.91], [7.5, 4.2, 2.29]], "Te": [[5.85, 6.98, 5.05], [4.28, 3.74, 6.32], [11.14, 12.73, 4.7], [13.72, 1.85, 14.17], [7.51, 14.6, 0.04], [5.72, 7.19, 9.81], [1.03, 1.09, 1.52], [6.12, 5.44, 13.42], [7.8, 0.62, 9.17], [0.53, 10.7, 0.76], [2.19, 14.33, 5.57], [8.23, 8.04, 3.81], [13.16, 2.09, 9.36], [0.46, 5.22, 7.0], [11.86, 3.13, 11.69], [11.48, 3.31, 7.4], [5.48, 12.41, 3.37], [7.98, 14.5, 2.73], [1.86, 3.73, 5.07], [7.52, 5.66, 6.82], [0.93, 3.86, 9.31], [12.81, 5.54, 3.91], [10.0, 1.08, 6.38], [8.3, 11.68, 5.75], [9.53, 12.08, 2.32], [10.15, 5.3, 5.15], [12.07, 12.53, 7.6], [12.55, 9.21, 11.37], [13.77, 9.24, 4.53], [9.65, 11.39, 8.21], [9.23, 3.25, 13.61], [11.38, 8.74, 13.81], [5.68, 11.17, 13.84], [4.63, 1.76, 14.2], [8.77, 4.31, 9.9], [4.35, 2.64, 2.24], [6.02, 3.95, 10.24], [7.59, 2.18, 5.6], [3.17, 6.19, 8.84], [9.48, 6.37, 11.66]]}}, "density": {"method": "The volume that VASP's r²SCAN+rVV10 gave after the learned potential's quench.", "known_error": "It was about 4% under the measured density in 32 chalcogenide glasses and films.", "g_per_cm3": 5.08}, "thermal_conductivity": {"method": "Calculated by the harmonic theory of Allen and Feldman, in r²SCAN+rVV10 without spin, by our plane-wave PAW DFT code. That relaxed the cell's atoms again at its volume, to 0.003 eV/Å, and found its force constants by perturbation theory, at 300 eV and Γ. They were interpolated to 4×4×4 wavevectors. The long-ranged forces of the Born charges are left out in this cell, where the filled and empty levels at that k-point, which may be a defect's, lie within 0.5 eV, and the levels there are smeared by 0.05 eV. A mode's diffusivity sums its couplings to the others by the heat flux, and we gave that sum's delta function a Gaussian's standard deviation of 0.31 meV, which is four spacings of the lower half of the modes. The modes have Bose–Einstein statistics, and the structure is frozen at every temperature. Anharmonicity, the long free paths of sound waves, any electrons' heat and a film's interfaces are left out.", "known_error": "It usually reads low, and it failed its check on changes. For about 35 chalcogenide glasses and films at room temperature, it gave a median of about 0.75 of the measured value, and 0.6 to 1.15 for eight in ten. Most bulk selenides read about 0.7, as did Ge₂Sb₂Te₅, the best-measured film, while one laboratory's films and two Te-rich glasses mostly read high. It followed the changes among bulk Ge–Ga–Se glasses, but among like tellurides it did worse than assuming none. Other temperatures are unchecked, and many such glasses soften or crystallise below 600 K.", "at_300_k_w_per_m_k": 0.131, "along_x_y_and_z_at_300_k_w_per_m_k": [0.15, 0.118, 0.124], "by_temperature_w_per_m_k": {"100 K": 0.122, "150 K": 0.127, "200 K": 0.129, "250 K": 0.13, "300 K": 0.131, "400 K": 0.131, "500 K": 0.132, "600 K": 0.132}}, "run_times": ["r²SCAN+rVV10 relaxation, perturbation theory and Allen–Feldman sums in our DFT code (97 atoms): 968 s on 16 vCPUs (AMD EPYC)."]}